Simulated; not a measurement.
{"formula": "CuAgAu2", "space_group": "P4/mmm", "property": "Mössbauer parameters", "of": {"nucleus": "197Au"}, "method": {"name": "r²SCAN", "program": "dft", "known_error": "Those of linear gold(I) were 11 to 38% too small, and those of square-planar gold(III) up to 1.9 mm/s off, most of all where the measured one is near zero."}, "notes": ["Spin–orbit coupling is left out, which can move the gradients at and beside Au. In our tests it moved some heavy elements' by next to nothing, and Bi's in Bi₂Se₃ by over half."], "structure": {"cell": {"a": 2.892, "c": 7.627}, "sites": [["Cu", "1a", 0, 0, 0], ["Ag", "1b", 0, 0, 0.5], ["Au", "2h", 0.5, 0.5, 0.2261]], "relaxed_in": "r²SCAN", "starting_structure": "a calculated one from the Alexandria database"}, "values": {"sites": {"Au": {"isomer_shift_mm_per_s": null, "quadrupole_splitting_mm_per_s": 0.61, "Vzz_1e21_V_per_m2": 5.77, "asymmetry": 0, "Vzz_axis": "along c"}}}, "ground_state": {"method": "r²SCAN", "program": "dft", "energy_above_hull_meV_per_atom": 0, "magnetic_order": "none"}, "notes_on_the_results": {"notes": ["The parameters are for atoms at rest. Velocities are for the γ ray of 77.3 keV. The splitting has the sign of eQVzz, for the ground level's tabulated quadrupole moment Q of +547 mb (Stone, IAEA, INDC(NDS)-0833, 2021).", "At Au the isomer shift comes out as +1.10 mm/s.", "By Löwdin's projections in the DFT code, Au's d orbitals hold 9.78 electrons, and dxy + dx²−y² − (dxz + dyz)/2 − dz² is −0.01, with z along the axis of Vzz. These counts move charge from anions to cations, so they compare only between sites with like neighbours, and to about 0.03 electron. A positive imbalance makes Vzz more positive, but uneven p orbitals, which aren't counted, often outweigh it.", "The isomer shift is against a source in Pt, from the density at the nucleus by a straight line that is fitted to the measured shifts of 12 sites. It misses those by nearly a fifth of their range, so the shift isn't given as a value."]}, "run_times": {"this_property": ["r²SCAN single point with electric field gradients (4 atoms, 15,680 k-points): 2.0 min on 4 vCPUs (Intel Xeon).", "r²SCAN single point with electric field gradients on a coarser k-mesh as a check (4 atoms, 6,174 k-points): 55 s on 4 vCPUs (Intel Xeon).", "r²SCAN single point (4 atoms, 3,072 k-points): 26 s on 4 vCPUs (AMD EPYC).", "Together these used 14 vCPU-minutes."]}}